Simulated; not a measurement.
{"formula": "C4H16In2N2Sb2Se7", "space_group": "C2/c", "property": "spin–orbit splittings at the band edges", "method": {"name": "r²SCAN with spin–orbit coupling", "program": "dft", "known_error": "In our tests on 11 semiconductors with no atom heavier than tellurium, r²SCAN's split-off energies were typically 5% under the measured ones (in Carrier and Wei, arXiv:cond-mat/0403409), while its gaps are usually too narrow, and its spin splittings have had only one test against measurement (Sakano et al., arXiv:1205.3005)."}, "notes": ["The bands, and so the gap, were made self-consistent with spin–orbit coupling, with no atom moved.", "The crystal has an inversion, which with time reversal keeps every level twofold, so no band's spins are split.", "Coordinates of k are in the reciprocal axes of the conventional cell.", "The remaining notes are on the crystal's structure and ground state.", "The gap in r²SCAN+rVV10 is typically 20 to 30% too narrow, by our tests."], "values": {"r²SCAN_gap_without_the_coupling_eV": 2.5, "r²SCAN_gap_with_the_coupling_eV": 2.46, "valence_top_at": "near k = (1, 0.2, 0)", "conduction_bottom_at": "near k = (0.63, 0.45, 0)", "valence_spin_splitting_meV": 0, "valence_spin_splitting_coefficient_α_eV_Å": 0, "conduction_spin_splitting_meV": 0, "conduction_spin_splitting_coefficient_α_eV_Å": 0}, "structure": {"cell": {"a": 19.93, "b": 7.222, "c": 17.127, "beta": 123.77}, "sites": [["N", "8f", 0.1959, 0.0755, 0.3527], ["H", "8f", 0.1386, 0.0699, 0.3396], ["H", "8f", 0.1553, 0.1392, 0.2134], ["H", "8f", 0.1706, 0.3345, 0.286], ["H", "8f", 0.1777, 0.1733, 0.7802], ["H", "8f", 0.2225, 0.1972, 0.9038], ["H", "8f", 0.2346, 0.1257, 0.4197], ["H", "8f", 0.2186, 0.3896, 0.1369], ["H", "8f", 0.2555, 0.2147, 0.3005], ["In", "8f", 0.0453, 0.2656, 0.8925], ["Sb", "8f", 0.0345, 0.2378, 0.452], ["C", "8f", 0.1942, 0.2007, 0.2829], ["C", "8f", 0.2212, 0.1157, 0.8495], ["Se", "4e", 0, 0.9471, 0.25], ["Se", "8f", 0.0824, 0.3775, 0.6145], ["Se", "8f", 0.1263, 0.4328, 0.4193], ["Se", "8f", 0.1362, 0.037, 0.0282]], "relaxed_in": "r²SCAN+rVV10", "starting_structure": "a measured one from the Crystallography Open Database"}, "ground_state": {"method": "r²SCAN+rVV10", "program": "dft", "energy_above_hull_meV_per_atom": 27, "magnetic_order": "none"}, "notes_on_the_results": {"notes": ["Without the coupling, neither edge is a threefold level that lies clear of the other bands, so no split-off energy is given."]}, "run_times": {"this_property": ["r²SCAN single point, 2 runs (66 atoms): 12 s (15 k-points) and 24 s (48 k-points) on 16 vCPUs (AMD EPYC).", "r²SCAN single point with band energies, 3 runs (66 atoms, 15 k-points): from 37 s (bands at 45 k-points) to 69 s (bands at 52 k-points) on 16 vCPUs (AMD EPYC), summing to 2.5 min.", "r²SCAN+SOC single point with band energies (66 atoms, 15 k-points, with a search for the band edges over many further k-points): 64 s on 16 vCPUs (AMD EPYC).", "Together these used 66 vCPU-minutes."]}}